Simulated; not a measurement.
{"formula": "LaYFe2Si2", "space_group": "P4mm", "property": "plasma frequency and Fermi velocity", "method": {"name": "r²SCAN", "program": "The DFT code and BoltzTraP2 26.3.1", "known_error": "In our tests on 28 metals, its plasma frequencies missed the measured ones by 13% in the median and were mostly too high, most of all in the magnets Fe and FeSn, at 1.7 and 2.6 times the measured."}, "notes": ["BoltzTraP2 interpolated the bands from 1015 irreducible k-points. The sums over the Fermi surface are at 300 K, without spin–orbit coupling, averaged over magnetic domains. The plasma frequency is Drude's, unscreened. All electrons are taken to have one mean free path λ, which isn't calculated. Correlations that make electrons heavier are left out.", "These are the figures of the magnetic order that is given, and can change much with that order.", "The remaining notes are on the crystal's structure and ground state.", "r²SCAN puts the magnetic metals Cr, Fe and Co too low in energy beside many of their compounds, so one that has been made can seem unstable, most of all where that element is among its competing phases.", "r²SCAN can give a metal moments that are too large, or that the real one lacks, and can choose the wrong order."], "caution": "The crystal's structure or ground state is in some doubt; see the notes after the results.", "structure": {"cell": {"a": 4.127, "c": 6.884}, "sites": [["La", "1a", 0, 0, 0], ["Y", "1b", 0.5, 0.5, 0.3636], ["Fe", "2c", 0.5, 0, 0.6643], ["Si", "1a", 0, 0, 0.4827], ["Si", "1b", 0.5, 0.5, 0.8437]], "relaxed_in": "r²SCAN", "starting_structure": "a calculated one from the Open Quantum Materials Database"}, "values": {"plasma_frequency_eV": 1.8, "rms_fermi_velocity_1e5_m_per_s": 1.89, "resistivity_times_mean_free_path_1e-16_ohm_m2": 32.8, "lowest_plasma_frequency_eV": 1.68, "highest_plasma_frequency_eV": 2.01, "resistivity_times_mean_free_path_along_best_axis_1e-16_ohm_m2": 26.9, "resistivity_times_mean_free_path_along_worst_axis_1e-16_ohm_m2": 36.8}, "ground_state": {"method": "r²SCAN", "program": "dft", "energy_above_hull_meV_per_atom": 81, "magnetic_order": "antiferromagnetic"}, "notes_on_the_results": {"notes": ["The plasma frequency is 1.68 eV in the ab plane and 2.01 along c, with a root mean square of 1.80. On their own k-mesh, these sums have 0.68 states per eV and atom at the Fermi level.", "The resistivity times λ is 36.8 × 10⁻¹⁶ Ω m² in the ab plane and 26.9 along c, with a harmonic mean of 32.8.", "The remaining notes are on the crystal's structure and ground state.", "In its magnetic order, a distortion strains the crystal by up to 0.8%, which is averaged out in the structure that is given."]}, "run_times": {"this_property": ["r²SCAN single point with band energies, 8 runs (12 atoms, 400 k-points, spin-polarised): from 42 s (bands at 164 k-points) to 84 s (bands at 508 k-points) on 16 vCPUs (AMD EPYC), summing to 8.8 min.", "BoltzTraP2, band interpolation and Boltzmann transport, 4 runs (12 atoms, 14 bands): from 4 s (396 irreducible k-points) to 11 s (1,015 irreducible k-points) on 4 vCPUs (AMD EPYC), summing to 26 s.", "Together these used 2.4 vCPU-hours."]}}